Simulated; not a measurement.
{"formula": "YMn6Ga2Sn4", "space_group": "P6/mmm", "property": "electric field gradients and quadrupole couplings", "method": {"name": "r²SCAN", "program": "dft", "known_error": "In our tests on 74 crystals, none a known magnet or with a U, 83 quadrupole couplings lay typically 10% from the measured ones, but small ones can be far off, and in four salts with nearly degenerate d orbitals Fe's Mössbauer splittings were mostly 1.6 to 3 times too large."}, "notes": ["The gradients are for atoms at rest. Vzz is the tensor's principal value of largest size. A coupling is the size of eQVzz/h, for the isotope's tabulated quadrupole moment Q (Stone, IAEA, INDC(NDS)-0833, 2021). A site's number counts its element's sites in the structure's order.", "Spin–orbit coupling is left out, which can move the gradients at and beside Sn. In our tests it moved some heavy elements' by next to nothing, and Bi's in Bi₂Se₃ by over half.", "The gradients are those of the magnetic state, whose order, uneven filling of the orbitals or slight distortion can give a site a gradient or an asymmetry that the structure's symmetry forbids. Where it makes a site's atoms differ, the largest is given. An NQR line leaves out the hyperfine field of that order, which would split it.", "The remaining notes are on the crystal's structure and ground state.", "r²SCAN puts grey tin, the reference for Sn, about 0.1 eV per atom too far below white tin, the metal (against the real difference in Mehl et al., arXiv:2010.07168). So a metal's formation energy can be about 0.1 eV too high for each Sn atom, as our fit to measured intermetallics also finds, with a wide scatter. That changes its energy above the hull only where elemental Sn is a competing phase.", "r²SCAN can give a metal moments that are too large, or that the real one lacks, and can choose the wrong order.", "r²SCAN's large moments on Mn made several metals' volumes over 5% too large in our tests."], "caution": "Some of these results are doubtful; see the notes after them.", "values": {"sites": {"Y": {"Vzz_1e21_V_per_m2": -1.13, "asymmetry": 0.0}, "Mn": {"Vzz_1e21_V_per_m2": -2.72, "asymmetry": 0.15, "isotope": "55Mn", "quadrupole_coupling_size_MHz": 21.7, "highest_NQR_line_MHz": 6.47}, "Ga": {"Vzz_1e21_V_per_m2": -7.01, "asymmetry": 0.0, "Vzz_axis": "along c", "isotope": "69Ga", "quadrupole_coupling_size_MHz": 29.0, "highest_NQR_line_MHz": 14.5}, "Sn1": {"Vzz_1e21_V_per_m2": -17.4, "asymmetry": 0.0}, "Sn2": {"Vzz_1e21_V_per_m2": -4.68, "asymmetry": 0.0}}}, "structure": {"cell": {"a": 5.582, "c": 8.936}, "sites": [["Y", "1a", 0, 0, 0], ["Mn", "6i", 0.5, 0, 0.2311], ["Ga", "2c", "1/3", "2/3", 0], ["Sn", "2d", "1/3", "2/3", 0.5], ["Sn", "2e", 0, 0, 0.3358]], "relaxed_in": "r²SCAN", "starting_structure": "a guess, made by putting other elements into another crystal's structure, and relaxing or resizing it with learned potentials"}, "ground_state": {"method": "r²SCAN", "program": "dft", "energy_above_hull_meV_per_atom": 16, "magnetic_order": "ferromagnetic", "kind_of_order_is_decided_in_this_method": false}, "notes_on_the_results": {"notes": ["By Löwdin's projections, Ga's p orbital along the axis of Vzz holds 1.05 electrons, and the two across it 0.87 each on average. These counts move charge from anions to cations, so they compare only between sites with like neighbours, and to about 0.03 electron. In our tests an imbalance of under 0.2 electron followed the gradient poorly.", "At Y, Mn, Sn1 and Sn2, a coarser mesh of k-points may change the gradient by up to a quarter, or by 0.04 × 10²¹ V/m² where it is small.", "The remaining notes are on the crystal's structure and ground state.", "The magnetic order is undecided, since the lowest states are too close to rank with confidence."]}, "run_times": {"this_property": ["r²SCAN single point with electric field gradients, 2 runs (13 atoms, spin-polarised): 25 s (486 k-points) and 36 s (1,008 k-points) on 16 vCPUs (AMD EPYC).", "r²SCAN single point (13 atoms, 600 k-points, spin-polarised): 38 s on 16 vCPUs (AMD EPYC).", "Together these used 26 vCPU-minutes."]}}